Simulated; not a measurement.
{"formula": "W5Si3", "space_group": "I4/mcm", "property": "core-level shift in X-ray photoemission", "of": {"line": "W 4f", "reference": "tungsten, in space group 229"}, "method": {"name": "r²SCAN without spin–orbit coupling, with a core electron lifted to the Fermi level on one atom in a supercell of 48 atoms, and the valence electrons relaxed (ΔSCF). Our own script subtracts the reference crystal's result", "program": "VASP 6.6.1", "known_error": "In our tests on 43 lines of metals it missed the measured shifts by 0.3 eV on average, and Pd's and Pt's in intermetallics were about 0.6 too high."}, "notes": ["The sites of W are numbered as the structure lists them, and a value without a site is the mean over its atoms.", "A positive shift is a higher binding energy than the reference's. The initial-state part is from the level's depth in the ground state, and the screening part is positive where the hole is screened less well than in the reference. Satellites, vibrations and surfaces are left out.", "The level's depth is from the crystal's own cell, and the screening part from two runs of the supercell with the same settings, with the hole and without. There the hole's atom is a species of its own, and the others may have softer PAW files.", "The reference was calculated at its measured structure."], "values": {"binding_energy_from_the_fermi_level_eV": 31.35, "binding_energy_shift_eV": -0.05, "initial_state_part_eV": 0.15, "screening_part_eV": -0.2, "binding_energy_from_the_fermi_level_by_site_eV": {"W1": 31.27, "W2": 31.37}, "binding_energy_shift_by_site_eV": {"W1": -0.13, "W2": -0.03}, "initial_state_part_by_site_eV": {"W1": -0.04, "W2": 0.19}, "screening_part_by_site_eV": {"W1": -0.09, "W2": -0.22}, "counted_from": "the Fermi level", "reference_counted_from": "the Fermi level"}, "structure": {"cell": {"a": 9.618, "c": 4.94}, "sites": [["W", "4b", 0, 0.5, 0.25], ["W", "16k", 0.0755, 0.2236, 0], ["Si", "4a", 0, 0, 0.25], ["Si", "8h", 0.1678, 0.6678, 0]], "relaxed_in": "r²SCAN", "starting_structure": "a calculated one from the Materials Project"}, "ground_state": {"method": "r²SCAN", "program": "our DFT code", "energy_above_hull_meV_per_atom": 20, "magnetic_order": "none"}, "run_times": {"this_property": ["VASP, r²SCAN ground state with its core levels, 2 runs: 26 s (1 atom, 24×24×24 k-mesh) and 2.7 min (16 atoms, 375 k-points) on 16 vCPUs (AMD EPYC).", "VASP, r²SCAN ΔSCF core-level binding energy from a ground state and a core-hole run, 3 runs: from 5.2 min (27 atoms, 4×4×4 k-mesh) to 29 min (48 atoms, 75 k-points) on 16 vCPUs, summing to 44 min.", "Together these used 13 vCPU-hours.", "Its runs, timed or not, include those on its reference."]}}